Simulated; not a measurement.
{"material": "amorphous Ta₀.₉Nb₀.₁O₂.₅ on Si", "family": "amorphous insulators on silicon, germanium and other cubic channels", "design": {"channel": "Si", "host": "Ta", "guest": "Nb", "share": 0.1, "nitrogen": 0}, "what": "band alignment of amorphous Ta₀.₉Nb₀.₁O₂.₅ and Si(001), as the mean of 10 stacks", "method": "A stack is periodic, with two abrupt interfaces on Si(001), and has no native oxide, interlayer, hydrogen or fixed charge. The insulator has just enough extra anions to take the electrons of the faces' cut bonds. The insulator was melted and quenched between the faces by the learned potential PET-MAD, with every mass set to 25 u, under restraints that keep the channel whole, its back bonds free of anions, the anions apart and the film unpolarised. Then r²SCAN relaxed it for up to about eight steps at one k-point, with the channel's inner planes held, and lined up the two sides by the potentials at their atoms. The insulator's edges are medians over 6 cells of the glass alone, which PET-MAD quenched and r²SCAN relaxed. They are from PBE0 with 1/ε∞ of exact exchange, in one snapshot of PET-MAD's zero-point and 300 K vibrations. The channel's edges are HSE06's at r²SCAN's lattice, with the valence edge raised as spin–orbit coupling raises r²SCAN's. The code is our DFT code, but for the channel's lattice and spin–orbit shift and the glass's ε∞, which are VASP's. The optical permittivity is from r²SCAN in VASP.", "check_against_measurements": {"summary": "This method failed its check, against internal photoemission from one group on 12 channels and photoemission from seven groups on silicon. Between channels, a change in the insulator's conduction edge over the channel's valence edge was 0.68 eV off (root mean square), where 0.5 was allowed and predicting no change gives 0.70. A change of insulator was 0.69 eV off for electrons, against 0.64, and 0.87 for holes, against 0.92. Without silica, both were about twice as far off as predicting no change. Against internal photoemission, the conduction edges of insulators other than silica lay 0.5 eV too low on silicon, on average, and 0.5 eV too high on germanium. Barriers for holes were 0.7 eV too high on average, and Al₂O₃'s and HfO₂'s on silicon 0.9 to 2.3 eV too high. Nine of the alloy channels weren't compared, SiGe among them. The channel's gap, which the barrier for electrons subtracts, is unchecked, as are the density, the permittivity and the bonds.", "properties": {}}, "caveats": ["The potential feels no long-range field, and it sets where the ions near the interface end up, and so the interface's dipole. Melting eight pairs again in r²SCAN moved their mean barriers by up to 0.7 eV, and the standard errors leave that out.", "A stack has a gap if r²SCAN gives it over 0.3 eV at its one k-point. The others are averaged in, and the mean is unsound if they are the majority.", "By our own rule, a cell is partly crystallised if its cations' strongest Bragg peak is over half a perfect crystal's. Glassy ones have 0.15 to 0.4 of it, and some lie between.", "The hybrid's gaps of these glasses can miss those of real films by about 2 eV either way. Silica's is 9.9 eV against a measured 8.9 (Afanas'ev and Stesmans, 2000)."], "against_photoemission": "This very pair wasn't compared. In the check's Ta₂O₅ on Si, the barrier for holes is 0.53 eV above one group's measured value. This design may miss by another amount.", "percent_of_stacks_with_a_gap": 70.0, "channel_gap_ev": 1.117, "values": {"electron_barrier_ev": 0.449, "hole_barrier_ev": 3.884, "insulator_gap_ev": 5.45, "density_g_cm3": 6.322, "optical_permittivity": 3.926}, "standard_errors_of_sampling": {"electron_barrier_ev": 0.129, "hole_barrier_ev": 0.136, "insulator_gap_ev": 0.074, "density_g_cm3": 0.115, "optical_permittivity": 0.082}, "standard_deviation_between_stacks_ev": 0.4, "with_the_glass_edges_from": {"r2scan": {"electron_barrier_ev": -0.179, "hole_barrier_ev": 2.954}, "hse06": {"electron_barrier_ev": 0.194, "hole_barrier_ev": 3.639}, "dielectric_dependent_pbe0_at_rest": {"electron_barrier_ev": 0.567, "hole_barrier_ev": 4.108}}, "partly_crystallised_but_counted_with_the_rest": {"stacks": "0 of 10", "cells_of_the_glass": "0 of 6"}, "definitions": "The barrier for holes is the channel's valence edge less the insulator's, and that for electrons is the insulator's conduction edge less the channel's. By our own rule, the glass's valence edge passes over one filled level for every 20 anions, which in oxides usually puts it 0.2 to 0.7 eV under the highest, and with nitrogen can put it further. Its conduction edge passes over up to as many empty levels that are spread over fewer than ten atoms.", "run_times": ["r²SCAN and HSE06 on the channel's crystal in our DFT code (8 atoms): 26 s on 16 vCPUs (Intel Xeon).", "melt, quench and vibrations of the glass with PET-MAD, 6 runs (98 atoms): 965 to 2,458 s each on 4 vCPUs (AMD EPYC, Intel Xeon).", "r²SCAN relaxation of the glass in our DFT code, 6 runs (98 atoms): 195 to 579 s each on 16 vCPUs (AMD EPYC, Intel Xeon).", "levels of the glass in our DFT code, once with HSE06 and twice with dielectric-dependent PBE0, 6 runs (98 atoms): 255 to 442 s each on 16 vCPUs (AMD EPYC, Intel Xeon).", "melt and quench of the insulator on the channel with PET-MAD, 10 runs (209 atoms): 498 to 1,234 s each on 16 vCPUs (AMD EPYC, Intel Xeon).", "r²SCAN relaxation of the stack in our DFT code, 10 runs (209 atoms): 103 to 604 s each on 16 vCPUs (AMD EPYC, Intel Xeon)."]}